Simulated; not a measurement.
{"formula": "Sr4CeTh3P8", "space_group": "R-3m", "property": "Bader charges", "method": {"name": "r²SCAN+rVV10, with Bader's analysis of the density", "program": "our DFT code", "known_error": "In our tests on over 100 crystals, our DFT code's and VASP's mean charges of an element differed by 0.01 e in the median, and by about 0.3 e at most, in perchlorates, where our DFT code's match a calculation with all the electrons."}, "notes": ["Sites are numbered by element in the order of the structure's list, and are given only where an element's atoms differ by 0.05 e or more.", "A Bader charge is not an oxidation state: in a salt it's usually smaller, and in an alloy it also counts how the atoms share the space.", "Our own script averages the atoms' charges, and gives any maximum of the density on a bond between two like atoms of a non-metal or metalloid to those atoms.", "The values leave out spin–orbit coupling.", "The remaining notes are on the crystal's structure and ground state.", "r²SCAN leaves the 4f electron of trivalent Ce at the Fermi level, which can make an insulator a metal. A partly filled 4f shell has several states in r²SCAN, and a calculation can end in one that is up to 0.1 eV per atom above the lowest."], "caution": "The crystal's structure or ground state is in some doubt; see the notes after the results.", "structure": {"cell": {"a": 8.484, "c": 20.965}, "sites": [["Sr", "3a", 0, 0, 0], ["Sr", "9e", 0.5, 0, 0], ["Ce", "3b", 0, 0, 0.5], ["Th", "9d", 0.5, 0, 0.5], ["P", "6c", 0, 0, 0.242], ["P", "18h", 0.165, 0.835, 0.5743]], "relaxed_in": "r²SCAN+rVV10", "starting_structure": "a calculated one from the Alexandria database"}, "values": {"mean_charges_e": {"Sr": 1.44, "Ce": 1.75, "Th": 2.09, "P": -1.72}, "charges_of_unlike_sites_e": {"P1": -1.77, "P2": -1.71}, "mean_basin_volumes_Å3": {"Sr": 19.4, "Ce": 20.1, "Th": 22.4, "P": 33.8}}, "ground_state": {"method": "r²SCAN+rVV10", "program": "our DFT code", "energy_above_hull_meV_per_atom": 1, "magnetic_order": "none"}, "notes_on_the_results": {"notes": ["The remaining notes are on the crystal's structure and ground state.", "At its size, the gap in r²SCAN+rVV10 is typically 20 to 40% too narrow, by our tests, and can be under half the real one.", "Its Ce comes out tetravalent, with no moment, which is doubtful in a compound without N, O, F or Cl: in our tests Ce was trivalent in all 30 such compounds that had a gap and a measured structure, though most of their formulas ask for that. So the real crystal, if it exists, may have moments on Ce, and then a narrower gap or none, whatever the method's usual error."]}, "run_times": {"this_property": ["Our DFT code, r²SCAN+rVV10 single point with Bader charges (16 atoms, 108 k-points): 74 s on 4 vCPUs (Intel Xeon)."]}}